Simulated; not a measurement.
{"formula": "C8H24Cl2S2Sb2Sn", "space_group": "P2_1/c", "property": "electric field gradients and quadrupole couplings", "method": {"name": "r²SCAN+rVV10", "program": "dft", "known_error": "In our tests on 74 crystals, 83 quadrupole couplings of various elements lay typically 10% from the measured ones, and within 25% four times in five, though small ones can be far off."}, "notes": ["The gradients are for atoms at rest. Vzz is the tensor's principal value of largest size. A coupling is the size of eQVzz/h, for the isotope's tabulated quadrupole moment Q (Stone, IAEA, INDC(NDS)-0833, 2021). A site's number counts its element's sites in the structure's order.", "Spin–orbit coupling is left out, which can move the gradients at and beside Sn and Sb. In our tests it moved some heavy elements' by next to nothing, and Bi's in Bi₂Se₃ by over half.", "Our tests had no ²H. Where water or a CH₃, NH₃ or NH₄ group turns, a measured coupling is an average, and can be far smaller.", "The remaining notes are on the crystal's structure and ground state.", "In a crystal of molecules, the gap in r²SCAN+rVV10 was typically 35 to 45% narrower than by G₀W₀ in our tests."], "structure": {"cell": {"a": 9.051, "b": 9.94, "c": 12.466, "beta": 127.86}, "sites": [["Sn", "2a", 0, 0, 0], ["C", "4e", 0.1539, 0.0819, 0.9366], ["C", "4e", 0.2181, 0.044, 0.4543], ["C", "4e", 0.283, 0.5981, 0.2254], ["C", "4e", 0.4724, 0.7483, 0.5747], ["Sb", "4e", 0.2482, 0.6442, 0.0449], ["H", "4e", 0.0605, 0.1407, 0.8443], ["H", "4e", 0.2618, 0.1463, 1.0187], ["H", "4e", 0.1576, 0.1136, 0.4854], ["H", "4e", 0.2375, 0.4942, 0.216], ["H", "4e", 0.1296, 0.0327, 0.3445], ["H", "4e", 0.2153, -0.0005, 0.9183], ["H", "4e", 0.1987, 0.6676, 0.2348], ["H", "4e", 0.3569, 0.0779, 0.4931], ["H", "4e", 0.4308, 0.6085, 0.3105], ["H", "4e", 0.3967, 0.2032, 0.3447], ["H", "4e", 0.4504, 0.7523, 0.4785], ["H", "4e", 0.4666, 0.6457, 0.602], ["S", "4e", 0.03, 0.2428, 0.1127], ["Cl", "4e", 0.3213, 0.5608, 0.733]], "relaxed_in": "r²SCAN+rVV10", "starting_structure": "a measured one from the Crystallography Open Database"}, "values": {"sites": {"Sn": {"Vzz_1e21_V_per_m2": -50.1, "asymmetry": 0.15}, "C1": {"Vzz_1e21_V_per_m2": 1.02, "asymmetry": 0.2}, "C2": {"Vzz_1e21_V_per_m2": 1.63, "asymmetry": 0.08}, "C3": {"Vzz_1e21_V_per_m2": 1.76, "asymmetry": 0.13}, "C4": {"Vzz_1e21_V_per_m2": 1.88, "asymmetry": 0.19}, "Sb": {"Vzz_1e21_V_per_m2": 13.2, "asymmetry": 0.22, "isotope": "121Sb", "quadrupole_coupling_size_MHz": 173, "highest_NQR_line_MHz": 51.4}, "H1": {"Vzz_1e21_V_per_m2": 2.84, "asymmetry": 0.03, "isotope": "2H", "quadrupole_coupling_size_MHz": 0.196, "highest_NQR_line_MHz": 0.149}, "H2": {"Vzz_1e21_V_per_m2": 2.92, "asymmetry": 0.02, "isotope": "2H", "quadrupole_coupling_size_MHz": 0.202, "highest_NQR_line_MHz": 0.152}, "H3": {"Vzz_1e21_V_per_m2": 2.75, "asymmetry": 0.0, "isotope": "2H", "quadrupole_coupling_size_MHz": 0.19, "highest_NQR_line_MHz": 0.143}, "H4": {"Vzz_1e21_V_per_m2": 2.74, "asymmetry": 0.0, "isotope": "2H", "quadrupole_coupling_size_MHz": 0.189, "highest_NQR_line_MHz": 0.142}, "H5": {"Vzz_1e21_V_per_m2": 2.86, "asymmetry": 0.0, "isotope": "2H", "quadrupole_coupling_size_MHz": 0.198, "highest_NQR_line_MHz": 0.148}, "H6": {"Vzz_1e21_V_per_m2": 2.9, "asymmetry": 0.02, "isotope": "2H", "quadrupole_coupling_size_MHz": 0.2, "highest_NQR_line_MHz": 0.151}, "H7": {"Vzz_1e21_V_per_m2": 2.85, "asymmetry": 0.02, "isotope": "2H", "quadrupole_coupling_size_MHz": 0.197, "highest_NQR_line_MHz": 0.148}, "H8": {"Vzz_1e21_V_per_m2": 2.89, "asymmetry": 0.01, "isotope": "2H", "quadrupole_coupling_size_MHz": 0.2, "highest_NQR_line_MHz": 0.15}, "H9": {"Vzz_1e21_V_per_m2": 2.88, "asymmetry": 0.0, "isotope": "2H", "quadrupole_coupling_size_MHz": 0.199, "highest_NQR_line_MHz": 0.15}, "H10": {"Vzz_1e21_V_per_m2": 2.81, "asymmetry": 0.01, "isotope": "2H", "quadrupole_coupling_size_MHz": 0.194, "highest_NQR_line_MHz": 0.146}, "H11": {"Vzz_1e21_V_per_m2": 2.83, "asymmetry": 0.0, "isotope": "2H", "quadrupole_coupling_size_MHz": 0.196, "highest_NQR_line_MHz": 0.147}, "H12": {"Vzz_1e21_V_per_m2": 2.85, "asymmetry": 0.01, "isotope": "2H", "quadrupole_coupling_size_MHz": 0.197, "highest_NQR_line_MHz": 0.148}, "S": {"Vzz_1e21_V_per_m2": 18.6, "asymmetry": 0.47, "isotope": "33S", "quadrupole_coupling_size_MHz": 31.2, "highest_NQR_line_MHz": 16.2}, "Cl": {"Vzz_1e21_V_per_m2": 9.25, "asymmetry": 0.25, "Vzz_axis": "towards a neighbouring Sn", "isotope": "35Cl", "quadrupole_coupling_size_MHz": 18.3, "highest_NQR_line_MHz": 9.23}}}, "ground_state": {"method": "r²SCAN+rVV10", "program": "dft", "energy_above_hull_meV_per_atom": 110, "magnetic_order": "none"}, "notes_on_the_results": {"notes": ["By Löwdin's projections, Cl's p orbital along the axis of Vzz holds 1.75 electrons, and the two across it 1.94 each on average. These counts move charge from anions to cations, so they compare only between sites with like neighbours, and to about 0.03 electron. In our tests an imbalance of under 0.2 electron followed the gradient poorly.", "The remaining notes are on the crystal's structure and ground state.", "Its volume ends 7% smaller than in the measured structure from which it began. The calculation leaves out thermal and zero-point expansion."]}, "run_times": {"this_property": ["r²SCAN+rVV10 single point with electric field gradients (78 atoms, 54 k-points): 34 s on 16 vCPUs (Intel Xeon).", "r²SCAN+rVV10 single point (78 atoms, 54 k-points): 70 s on 16 vCPUs (Intel Xeon).", "Together these used 28 vCPU-minutes."]}}